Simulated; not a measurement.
{"formula": "Mg4P6N12Te", "space_group": "I-43m", "property": "electronic permittivity and Born charges", "method": {"name": "HSE06 perturbation theory, with the ions held, on the structure from r²SCAN", "program": "dft", "known_error": "In our tests of HSE06 on 19 crystals without moments, the electronic permittivity was typically 2% from the measured one, and at worst 35% too low."}, "notes": ["The indices and the reflectance, at normal incidence, hold well below the gap and above the vibrations, and the polarisability is by Clausius and Mossotti's relation.", "Tensors have x along a and y in the plane of a and b, and a Born tensor is that of the atom at its site's listed position, with a row for each direction of the field.", "The structure's stability wasn't tested in HSE06.", "The values leave out spin–orbit coupling.", "The remaining notes are on the crystal's structure and ground state.", "The gap in r²SCAN is typically 20 to 30% too narrow, by our tests.", "With spin–orbit coupling a gap in r²SCAN is usually too narrow, so it needn't be nearer the real one than the gap without."], "structure": {"cell": {"a": 8.411}, "sites": [["Mg", "8c", 0.1874, 0.1874, 0.1874], ["P", "12d", 0.25, 0.5, 0], ["N", "24g", 0.1451, 0.1451, 0.4256], ["Te", "2a", 0, 0, 0]], "relaxed_in": "r²SCAN", "starting_structure": "a guess, made by putting other elements into another crystal's structure, and relaxing or resizing it with learned potentials"}, "values": {"electronic_permittivity": 3.8, "refractive_index": 1.95, "principal_refractive_indices": [1.95, 1.95, 1.95], "birefringence": 0.0, "reflectance_below_the_gap": 0.104, "electronic_polarisability_Å3_per_formula_unit": 34.3, "electronic_permittivity_tensor": [[3.8, 0, 0], [0, 3.8, 0], [0, 0, 3.8]], "born_charges_e": [{"site": "Mg", "mean": 2.03, "tensor": [[2.03, 0.08, 0.08], [0.08, 2.03, 0.08], [0.08, 0.08, 2.03]]}, {"site": "P", "mean": 3.97, "tensor": [[4.28, 0, 0], [0, 3.81, 0.43], [0, -0.43, 3.81]]}, {"site": "N", "mean": -2.55, "tensor": [[-2.78, 1.06, 0.13], [1.06, -2.78, 0.13], [0, 0, -2.09]]}, {"site": "Te", "mean": -1.33}]}, "ground_state": {"method": "r²SCAN", "program": "dft", "energy_above_hull_meV_per_atom": 0, "magnetic_order": "none"}, "run_times": {"this_property": ["HSE06 single point (23 atoms, 2×2×2 k-mesh): 9 s on 16 vCPUs (AMD EPYC).", "HSE06 DFPT permittivity and Born charges with their ground state (23 atoms, 2×2×2 k-mesh, further k-points of its own for the field's response): 39 s on 16 vCPUs (AMD EPYC).", "Together these used 13 vCPU-minutes."]}}